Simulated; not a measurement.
{"formula": "EuCrGeO5", "space_group": "Pbam", "property": "refractive index and optical absorption", "method": {"name": "r²SCAN+U by independent particles, moved to HSE06's gap, without excitons, local fields, phonons or spin–orbit coupling", "program": "dft", "known_error": "We have no test on magnets, and in our tests on 54 other crystals with direct gaps over 1.2 eV, it missed the refractive index measured below the gap by 3% on average."}, "notes": ["Spin–orbit coupling, which is left out, splits a partly filled f shell, and may change the gap and this spectrum markedly.", "HSE06 can hold up moments and open a false gap in a compound that is really a metal, as many with one d electron or a mixed valence are.", "The onsets share the error of HSE06's gap. In our tests on 44 magnetic insulators of 3d metals, HSE06 missed the measured gap, mostly an edge of absorption, by 0.7 eV on average, and was usually too wide.", "The remaining notes are on the crystal's structure and ground state.", "r²SCAN puts Eu's filled 4f levels too high, which narrows the gap of a compound of divalent Eu or closes it, and its volume can be 5% too small. It also binds trivalent Eu too weakly, by about 0.6 eV for each Eu atom beyond its usual error, in our test against measurement.", "Beside the open 4f shell of trivalent Ce, Eu or Yb, the gap in r²SCAN+U usually opens at the 4f levels, and was 4 to 8 times too narrow in our tests on five oxides.", "r²SCAN+U can choose the wrong magnetic order, or give one to a crystal that really has none."], "caution": "Some of these results are doubtful; see the notes after them.", "values": {"refractive_index_at_long_wavelengths": 2.34, "electronic_permittivity": 5.53, "refractive_index_at_589_nm": 1.92, "refractive_index_at_589_nm_by_polarisation": {"along a": 2.3, "along b": 0.76, "along c": 2.69}, "birefringence_at_long_wavelengths": 0.473, "birefringence_at_589_nm": 1.926, "abbe_number": null, "onset_of_direct_absorption_at_1_per_μm_eV": 1.81, "onset_above_band_gap_eV": 0.01, "onset_of_direct_absorption_at_10_per_μm_eV": 1.83, "direct_absorption_at_589_nm_per_μm": 42, "efficiency_of_an_ideal_solar_cell_0.5_μm_thick_by_direct_absorption_percent": 25.7}, "structure": {"cell": {"a": 7.465, "b": 8.489, "c": 5.753}, "sites": [["Eu", "4g", 0.1477, 0.3272, 0], ["Cr", "4e", 0, 0, 0.255], ["Ge", "4h", 0.1123, 0.6429, 0.5], ["O", "4f", 0, 0.5, 0.2914], ["O", "4g", 0.1591, 0.0552, 0], ["O", "4h", 0.1643, 0.0736, 0.5], ["O", "8i", 0.1031, 0.7843, 0.2594]], "relaxed_in": "r²SCAN+U (U = 1 eV on Cr)", "starting_structure": "a measured one from the Crystallography Open Database"}, "ground_state": {"method": "r²SCAN+U", "program": "dft", "energy_above_hull_meV_per_atom": 0, "magnetic_order": "antiferromagnetic", "kind_of_order_is_decided_in_this_method": false}, "notes_on_the_results": {"notes": ["Every transition is moved up by 1.61 eV, which makes the least direct gap 1.81 eV, as in HSE06. That is also its band gap.", "The transition across r²SCAN+U's least direct gap is forbidden or nearly so: its Kane energy 2|p|²/m is under 0.01 eV. No transition at that point up to 3.0 eV higher has a mean Kane energy of 1 eV. But absorption is strong just above that gap, so the transition across the least direct gap doesn't describe the edge.", "Some polarisation reaches 1 per μm at 1.81 eV, and at 2.13 eV all of them do, a spread of 0.31 eV. By axis, it is first reached at 1.81 eV along a, 1.81 eV along b and 2.13 eV along c.", "Up to 9 eV, the mean ε₂, smoothed by 0.1 eV, has peaks of 10 at 2.0 eV, 0.40 at 3.2 eV, 1.2 at 5.9 eV and 4.8 at 8.3 eV.", "Light of 589 nm lies above the direct gap, so the index there is the real part of a complex one, which we haven't tested and which can change fast with the wavelength. The mean index doesn't rise from 656 nm to 486, where it is 3.72 and 1.43, so it has no Abbe number.", "The mean indices, the absorption, its onsets and the efficiency are from n and k averaged over the three principal polarisations, whose permittivities are the eigenvalues of the complex tensor. The electronic permittivity is the mean of those eigenvalues in the static limit, and so needn't be the mean index squared. At 589 nm the three polarisations have indices of 0.76, 2.30 and 2.69, and coefficients 4πk/λ of 87, 39 and 0.14 per μm. Where the polarisations differ much, a real film or powder can be far from their mean, depending on its grains' size and orientation. For the first polarisation, ε₁ is negative, and a flat face would reflect 85% of the light, so the coefficient says how fast light dies away inside the crystal, and not how much of a beam is absorbed. Strong transitions at lower photon energies push at least one polarisation's ε₁ near or below zero there. Local fields and those transitions' lifetimes would move and weaken that resonance, so the values at this wavelength are only rough.", "Sunlight (AM1.5G) offers 19.5 mA/cm² above the band gap of 1.81 eV, of which a film 500 nm thick on a mirror, with no reflection at its front, absorbs 18.5. With only the radiative loss of a perfect absorber with that gap, a film's efficiency would be 25.7%. That is as uncertain as the absorption near the edge.", "The shift exceeds the gap that it corrects, so the strength of the absorption near the edge is uncertain. Where that absorption is strong, the index is uncertain too, even at long wavelengths. In a magnet one shift for all transitions is crude, and those within an ion's own shell, which colour many such crystals, are missing. r²SCAN+U misplaces the f levels of Eu, so the transitions from or to them are unreliable.", "The remaining notes are on the crystal's structure and ground state.", "Its Eu has a moment of about 6 μB, which marks it as trivalent, or nearly so. The real trivalent ion has no moment in its ground state, since its orbital moment, which is left out here, cancels its spin. r²SCAN+U also puts its one empty majority-spin 4f level at or just above the Fermi level, which closes any real gap or makes it far too narrow."]}, "run_times": {"this_property": ["HSE06 single point with band energies (64 atoms, 8 k-points, bands at 5 k-points, spin-polarised): 1.7 min on 32 vCPUs (AMD EPYC).", "r²SCAN+U single point with independent-particle optics (64 atoms, 64 k-points, 603 bands, k·p interpolation between the k-points, spin-polarised): 6.0 min on 16 vCPUs (AMD EPYC).", "r²SCAN+U single point with independent-particle optics (64 atoms, 64 k-points, 1 k-point for the optics, 208 empty bands, spin-polarised): 8.7 min on 16 vCPUs (AMD EPYC).", "Together these used 4.8 vCPU-hours."]}}